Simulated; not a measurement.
{"formula": "Ru2ZrAl", "space_group": "P4/mmm", "property": "Mössbauer parameters", "of": {"nucleus": "99Ru"}, "method": {"name": "r²SCAN", "program": "dft", "known_error": "In our tests its isomer shifts missed 11 measured ones by 0.06 mm/s on average, of a range of 1.9."}, "notes": ["The parameters are for atoms at rest. Velocities are for the γ ray of 89.4 keV. The coupling is eQVzz, for the excited level's tabulated quadrupole moment Q of +231 mb (Stone, IAEA, INDC(NDS)-0833, 2021).", "The isomer shift is against Ru metal, from the density at the nucleus by a straight line that is fitted to the measured shifts of 11 sites. Four of those are complex ions, which we calculated in salts of our own choice. We haven't compared this nucleus's calculated couplings with measured ones."], "caution": "The crystal's structure or ground state is in some doubt; see the notes after the results.", "structure": {"cell": {"a": 3.158, "c": 6.157}, "sites": [["Ru", "2g", 0, 0, 0.266], ["Zr", "1c", 0.5, 0.5, 0], ["Al", "1d", 0.5, 0.5, 0.5]], "relaxed_in": "r²SCAN", "starting_structure": "a calculated one from the Open Quantum Materials Database"}, "values": {"sites": {"Ru": {"isomer_shift_mm_per_s": -0.28, "quadrupole_coupling_mm_per_s": -0.19, "Vzz_1e21_V_per_m2": -2.51, "asymmetry": 0, "Vzz_axis": "along c (towards a neighbouring Ru)"}}}, "ground_state": {"method": "r²SCAN", "program": "dft", "energy_above_hull_meV_per_atom": 29, "magnetic_order": "none"}, "notes_on_the_results": {"notes": ["By Löwdin's projections, Ru's d orbitals hold 7.53 electrons, and dxy + dx²−y² − (dxz + dyz)/2 − dz² is −0.06, with z along the axis of Vzz. These counts move charge from anions to cations, so they compare only between sites with like neighbours, and to about 0.03 electron. A positive imbalance makes Vzz more positive, but uneven p orbitals, which aren't counted, often outweigh it.", "The remaining notes are on the crystal's structure and ground state.", "Another structure of this formula, one from the Materials Project in space group Fm-3m, lies 26 meV per atom below the crystal."]}, "run_times": {"this_property": ["r²SCAN single point with electric field gradients (4 atoms, 16,250 k-points): 20 s on 16 vCPUs (Intel Xeon).", "r²SCAN single point with electric field gradients (4 atoms, 6,084 k-points): 31 s on 4 vCPUs (Intel Xeon).", "r²SCAN single point (4 atoms, 3,388 k-points): 33 s on 4 vCPUs (Intel Xeon).", "Together these used 9.6 vCPU-minutes."]}}